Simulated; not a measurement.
{"material": "amorphous SiO₂/largely crystalline HfO₂ with an oxide layer of 75% Ga and 25% W", "family": "dipole layers between amorphous silica and largely crystalline hafnia", "design": {"dopant": "W", "codopant": "Ga", "share": 75}, "added_cations_1e14_per_cm2": {"Ga": 5.44, "W": 1.81}, "method": "Learned potentials made this structure. NEP89 quenched the two films, and PET-MAD relaxed them, and then, with every mass set to 25 u, melted the middle of the stack at 5000 K, held it at 3200 K for 4.5 ps, cooled it to 1400 K in 9 ps and then to 100 K, and relaxed it. r²SCAN at 500 eV (PAW, Γ point, dipole correction) then relaxed it for up to 12 steps, towards 0.12 eV/Å. Atoms tagged 0 stayed where the potentials put them, and those tagged 2 moved as one body. The undoped stacks' and crystalline oxides' values were calculated beforehand in the DFT code, with the same PAW files. A threshold shift is the vacuum step of a blank, which is the same stack with a layer of HfO₂, less this stack's.", "check_against_measurements": "This method missed its check: for six elements, differences between mean shifts were 0.32 V off, where 0.25 was allowed and predicting no change gives 0.44. That supports a large change's direction, and not its size. The other quantities are unchecked. No measured shift was compared for Ga. No measured shift was compared for W.", "limits": "There is no silicon channel, gate metal or fixed charge, and the layer was put at the interface by hand. The potentials have no explicit long-range electrostatics. PET-MAD's energies favour large dipoles more than r²SCAN's do, so it probably exaggerates differences between layers. The slab's free faces can set its gap. The melt's height is fixed by an assumed volume for each oxide, which the added thickness mostly repeats.", "note": "This is one small glass. Its step scatters from glass to glass by 0.6 to 1.2 V, depending on the layer, so only the mean of many is a prediction. A state's shares are as the DFT code divides it among the atoms, and another division would give other shares.", "zero_of_the_shifts": "The blank only adds HfO₂ to HfO₂, which should shift nothing, yet its vacuum step lies 0.26 ± 0.05 V from that of the stack with no layer, for an unknown cause. So the zero of these shifts is unsure by about that much, and those from the blank were mostly more negative than the measured ones.", "threshold_shift_of_all_cells_V": {"mean": 0.185, "standard_error": 0.071, "cells": 127, "mean_from_the_stack_with_no_layer": 0.453}, "r2SCAN": {"vacuum_step_hafnia_less_silica_eV": -2.267, "slab_gap_eV": 3.122, "highest_filled_state_shares": {"O": 0.95, "Si": 0.03, "Hf": 0.0, "Ga": 0.02, "W": 0.0}, "lowest_empty_state_shares": {"O": 0.38, "Si": 0.01, "Hf": 0.08, "Ga": 0.0, "W": 0.53}, "threshold_shift_V": 0.991, "largest_force_left_eV_per_angstrom": 0.116, "dopants": {"Ga": {"effective_coordination_number": 4.01, "oxygen_bond_angstrom": 1.871, "share_of_its_oxygens_on_Si": 0.45, "share_of_its_oxygens_on_Hf": 0.45}, "W": {"effective_coordination_number": 4.81, "oxygen_bond_angstrom": 1.84, "share_of_its_oxygens_on_Si": 0.1, "share_of_its_oxygens_on_Hf": 0.8}}, "Si_O_Si_bridges": 42, "oxygens_on_one_Si": 12, "O_O_bonds": 0}, "structure_from_the_learned_potentials": {"cell_angstrom": [10.5, 10.5, 29.0], "elements": "O O O O O O Si O Si Si Si O O O O O Si Si Si O O O O O O Si Si Si O O O Si O O O O Si O O O O Si O O O O Si Si O O Si Si O O Si O O O O O Si Si Si Si O O O Si O O O Si O O Hf O O Hf Hf Hf O O O Hf O O O O Hf O O O Hf O O Hf O O O O Hf O Hf O O Hf O O O O O O Hf Hf Hf O Hf Hf O O O Hf Hf O Hf O O O Hf O Hf O O O O O O O O Hf Hf O O Hf O O O O O Ga O Ga Ga O W W O O O O Ga O O O Ga Ga O", "tags": "01000110010010111010110110011101111010000110111101110000110000011010101022221112112112212212212122211122122221112211111112221112121121212122221111111111111111111111111", "positions_angstrom": [[2.609, 7.785, 8.215], [8.072, 8.574, 11.769], [5.663, 5.964, 8.432], [4.306, 8.141, 6.266], [8.296, 1.01, 6.103], [7.855, 5.966, 12.228], [7.855, 1.835, 13.184], [8.242, 5.737, 7.427], [5.286, 4.387, 8.366], [7.962, 4.733, 13.284], [10.488, 8.053, 6.38], [6.395, 3.799, 7.356], [4.133, 2.078, 11.607], [2.153, 3.563, 5.646], [5.18, 3.716, 9.828], [1.397, 9.937, 9.199], [1.278, 6.094, 10.956], [8.825, 5.439, 5.94], [1.272, 8.312, 8.991], [3.838, 4.085, 7.704], [5.847, 0.357, 10.568], [2.869, 6.076, 10.744], [0.274, 1.742, 5.936], [9.236, 4.691, 14.291], [4.433, 10.178, 12.751], [6.728, 1.001, 6.433], [0.624, 3.317, 6.181], [5.157, 0.866, 11.957], [7.733, 6.903, 9.734], [9.826, 10.182, 10.611], [6.477, 1.127, 8.061], [5.334, 0.515, 9.029], [0.777, 6.154, 12.519], [4.038, 1.474, 9.072], [6.636, 4.749, 14.232], [6.797, 8.0, 7.451], [0.989, 3.51, 9.354], [1.538, 8.068, 5.863], [9.853, 0.628, 8.131], [2.889, 5.972, 6.191], [6.051, 10.086, 6.01], [9.192, 9.699, 12.005], [2.522, 3.404, 9.847], [4.785, 4.361, 5.287], [4.437, 5.226, 12.79], [0.517, 4.859, 10.154], [3.918, 2.711, 10.124], [0.164, 0.485, 9.498], [9.567, 6.902, 5.642], [0.432, 2.05, 9.884], [3.226, 9.596, 13.638], [7.287, 7.202, 11.286], [9.976, 4.324, 5.611], [4.895, 9.647, 8.331], [7.15, 6.618, 8.244], [6.222, 2.207, 5.45], [1.989, 0.13, 13.676], [0.876, 7.585, 10.377], [7.487, 4.775, 5.177], [0.604, 3.731, 7.735], [3.409, 4.463, 6.17], [5.507, 8.925, 7.013], [6.265, 3.812, 5.736], [5.207, 5.535, 14.15], [1.891, 3.51, 15.502], [0.049, 7.833, 8.032], [8.063, 3.279, 12.496], [2.859, 7.511, 6.631], [5.7, 7.44, 11.324], [9.984, 9.557, 6.032], [1.081, 8.372, 15.187], [9.77, 0.587, 6.524], [8.83, 3.65, 21.808], [1.837, 8.901, 21.815], [7.081, 10.314, 22.294], [3.581, 1.255, 23.823], [4.792, 2.458, 14.947], [3.425, 0.697, 18.528], [2.011, 3.401, 19.759], [5.332, 2.402, 23.396], [3.548, 4.795, 20.18], [3.368, 1.645, 16.804], [3.586, 8.946, 23.774], [10.498, 0.438, 18.07], [4.319, 3.958, 17.648], [1.834, 6.179, 22.006], [7.083, 6.505, 23.818], [7.069, 10.065, 20.135], [7.082, 5.064, 22.292], [1.833, 3.651, 21.811], [6.648, 6.999, 16.704], [5.335, 3.648, 21.81], [3.582, 10.314, 22.297], [4.002, 7.434, 16.862], [8.832, 8.899, 21.812], [3.475, 6.045, 18.28], [0.084, 6.505, 23.82], [5.331, 0.927, 22.008], [7.083, 1.256, 23.818], [0.066, 4.503, 20.066], [0.247, 5.875, 18.303], [8.764, 0.618, 12.665], [8.831, 2.402, 23.394], [3.584, 3.697, 23.768], [9.812, 4.013, 17.658], [1.835, 7.65, 23.398], [1.833, 0.929, 22.007], [0.082, 1.257, 23.821], [3.584, 6.503, 23.819], [3.88, 2.306, 19.678], [6.958, 7.65, 19.499], [7.222, 4.939, 20.202], [0.082, 10.316, 22.296], [3.583, 5.064, 22.292], [8.899, 8.48, 19.706], [0.163, 9.94, 20.071], [5.402, 3.764, 19.622], [10.429, 4.183, 15.751], [8.858, 6.665, 18.402], [6.908, 2.456, 19.846], [1.933, 4.676, 18.205], [5.333, 7.651, 23.394], [1.833, 2.402, 23.396], [0.082, 8.947, 23.772], [5.25, 8.775, 19.727], [1.758, 7.263, 18.003], [4.927, 9.904, 18.182], [8.832, 0.926, 22.006], [1.78, 8.576, 19.729], [5.331, 8.899, 21.809], [6.294, 1.096, 15.534], [8.949, 9.624, 18.136], [5.333, 6.176, 22.004], [1.466, 1.7, 18.876], [7.08, 8.948, 23.768], [4.233, 4.98, 15.359], [7.083, 3.698, 23.77], [3.434, 10.019, 20.243], [0.08, 3.698, 23.767], [0.082, 5.066, 22.293], [8.833, 7.651, 23.397], [8.833, 6.178, 22.006], [5.375, 7.128, 14.249], [8.676, 3.6, 19.464], [7.343, 4.389, 17.838], [3.606, 7.522, 19.737], [0.041, 0.602, 16.094], [5.378, 5.83, 18.862], [0.348, 5.926, 16.273], [7.386, 0.891, 18.889], [1.935, 9.746, 17.908], [4.121, 6.74, 11.854], [1.047, 7.686, 13.399], [7.972, 1.883, 14.797], [3.635, 3.307, 16.024], [7.069, 6.15, 18.163], [6.303, 1.343, 12.997], [2.836, 8.144, 12.904], [9.124, 1.69, 18.902], [6.567, 1.434, 17.388], [5.325, 8.23, 15.676], [10.263, 9.126, 13.147], [0.152, 7.358, 19.913], [3.663, 9.307, 15.201], [2.441, 8.44, 16.478], [0.536, 10.152, 14.661], [6.353, 9.699, 15.453]]}, "structure_after_r2SCAN": {"cell_angstrom": [10.5, 10.5, 29.0], "elements": "O O O O O O Si O Si Si Si O O O O O Si Si Si O O O O O O Si Si Si O O O Si O O O O Si O O O O Si O O O O Si Si O O Si Si O O Si O O O O O Si Si Si Si O O O Si O O O Si O O Hf O O Hf Hf Hf O O O Hf O O O O Hf O O O Hf O O Hf O O O O Hf O Hf O O Hf O O O O O O Hf Hf Hf O Hf Hf O O O Hf Hf O Hf O O O Hf O Hf O O O O O O O O Hf Hf O O Hf O O O O O Ga O Ga Ga O W W O O O O Ga O O O Ga Ga O", "tags": "01000110010010111010110110011101111010000110111101110000110000011010101022221112112112212212212122211122122221112211111112221112121121212122221111111111111111111111111", "positions_angstrom": [[2.609, 7.785, 8.215], [8.043, 8.557, 11.753], [5.663, 5.964, 8.432], [4.306, 8.141, 6.266], [8.296, 1.01, 6.103], [7.817, 5.939, 12.17], [7.894, 1.804, 13.097], [8.242, 5.737, 7.427], [5.286, 4.387, 8.366], [7.912, 4.674, 13.175], [10.488, 8.053, 6.38], [6.395, 3.799, 7.356], [4.155, 2.062, 11.601], [2.153, 3.563, 5.646], [5.186, 3.71, 9.827], [1.412, 9.929, 9.2], [1.281, 6.057, 10.9], [8.825, 5.439, 5.94], [1.273, 8.305, 8.988], [3.838, 4.085, 7.704], [5.868, 0.346, 10.542], [2.864, 6.045, 10.652], [0.274, 1.742, 5.936], [9.196, 4.625, 14.16], [4.447, 10.145, 12.699], [6.728, 1.001, 6.433], [0.624, 3.317, 6.181], [5.17, 0.841, 11.92], [7.746, 6.905, 9.72], [9.81, 10.135, 10.553], [6.477, 1.127, 8.061], [5.332, 0.516, 9.013], [0.8, 6.076, 12.469], [4.038, 1.472, 9.07], [6.583, 4.642, 14.116], [6.797, 8.0, 7.451], [0.987, 3.485, 9.343], [1.538, 8.068, 5.863], [9.853, 0.628, 8.131], [2.889, 5.972, 6.191], [6.051, 10.086, 6.01], [9.193, 9.653, 11.946], [2.516, 3.384, 9.86], [4.785, 4.361, 5.287], [4.388, 5.139, 12.672], [0.498, 4.836, 10.12], [3.923, 2.71, 10.123], [0.174, 0.47, 9.483], [9.567, 6.902, 5.642], [0.439, 2.026, 9.89], [3.23, 9.544, 13.55], [7.262, 7.192, 11.253], [9.976, 4.324, 5.611], [4.895, 9.647, 8.331], [7.15, 6.618, 8.244], [6.222, 2.207, 5.45], [1.995, 0.072, 13.607], [0.878, 7.571, 10.375], [7.487, 4.775, 5.177], [0.604, 3.731, 7.735], [3.409, 4.463, 6.17], [5.507, 8.925, 7.013], [6.265, 3.812, 5.736], [5.151, 5.421, 14.04], [1.854, 3.382, 15.315], [0.049, 7.833, 8.032], [8.035, 3.231, 12.364], [2.859, 7.511, 6.631], [5.678, 7.429, 11.283], [9.984, 9.557, 6.032], [1.094, 8.286, 15.086], [9.77, 0.587, 6.524], [8.804, 3.473, 21.643], [1.811, 8.724, 21.65], [7.054, 10.137, 22.128], [3.554, 1.078, 23.657], [4.748, 2.287, 14.824], [3.393, 0.562, 18.378], [1.973, 3.26, 19.592], [5.306, 2.225, 23.231], [3.521, 4.648, 20.017], [3.235, 1.511, 16.661], [3.559, 8.769, 23.608], [10.468, 0.293, 17.94], [4.284, 3.767, 17.51], [1.807, 6.002, 21.84], [7.057, 6.328, 23.652], [7.048, 9.912, 19.968], [7.056, 4.887, 22.127], [1.806, 3.474, 21.646], [6.664, 6.87, 16.537], [5.309, 3.471, 21.644], [3.555, 10.137, 22.131], [4.027, 7.351, 16.744], [8.806, 8.722, 21.646], [3.47, 5.892, 18.085], [0.057, 6.328, 23.654], [5.304, 0.75, 21.842], [7.056, 1.079, 23.653], [0.039, 4.343, 19.909], [0.229, 5.728, 18.121], [8.816, 0.584, 12.618], [8.805, 2.225, 23.228], [3.557, 3.52, 23.602], [9.82, 3.851, 17.5], [1.808, 7.473, 23.232], [1.806, 0.752, 21.842], [0.055, 1.08, 23.655], [3.558, 6.326, 23.653], [3.846, 2.155, 19.528], [6.92, 7.492, 19.335], [7.197, 4.777, 20.025], [0.056, 10.139, 22.131], [3.556, 4.887, 22.126], [8.887, 8.307, 19.54], [0.137, 9.771, 19.922], [5.353, 3.608, 19.456], [10.395, 4.043, 15.575], [8.846, 6.524, 18.255], [6.867, 2.315, 19.672], [1.915, 4.538, 18.047], [5.307, 7.474, 23.228], [1.806, 2.225, 23.23], [0.055, 8.77, 23.606], [5.22, 8.627, 19.556], [1.752, 7.115, 17.829], [4.918, 9.793, 18.036], [8.806, 0.749, 21.84], [1.764, 8.408, 19.567], [5.304, 8.722, 21.643], [6.33, 0.992, 15.356], [8.961, 9.432, 17.97], [5.307, 5.999, 21.838], [1.424, 1.541, 18.779], [7.053, 8.77, 23.603], [4.193, 4.849, 15.259], [7.056, 3.521, 23.604], [3.41, 9.854, 20.082], [0.053, 3.521, 23.601], [0.056, 4.889, 22.128], [8.807, 7.474, 23.231], [8.807, 6.001, 21.84], [5.319, 7.014, 14.143], [8.655, 3.445, 19.28], [7.376, 4.265, 17.632], [3.596, 7.36, 19.561], [0.017, 0.51, 15.979], [5.363, 5.656, 18.654], [0.322, 5.781, 16.114], [7.322, 0.752, 18.729], [1.911, 9.607, 17.774], [4.107, 6.694, 11.778], [1.06, 7.624, 13.301], [8.018, 1.87, 14.71], [3.585, 3.15, 15.875], [7.062, 6.004, 17.991], [6.347, 1.267, 12.956], [2.845, 8.1, 12.81], [9.071, 1.53, 18.746], [6.53, 1.309, 17.222], [5.34, 8.148, 15.536], [10.276, 9.06, 13.06], [0.148, 7.192, 19.758], [3.685, 9.24, 15.106], [2.46, 8.336, 16.346], [0.532, 10.062, 14.558], [6.404, 9.589, 15.315]]}, "run_times": ["melt and quench of 2 cells with the learned potential PET-MAD, 64 runs (167 atoms): 2,090 to 6,713 s each on 4 vCPUs (AMD EPYC, Intel Xeon).", "r²SCAN relaxation, 127 runs (167 atoms): 114 to 1,337 s each on 16 vCPUs (AMD EPYC, Intel Xeon).", "HSE06 single point, 4 runs (167 atoms): 432 to 1,443 s each on 16 vCPUs (AMD EPYC, Intel Xeon)."]}